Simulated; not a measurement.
{"material": "amorphous Ga₂O₃", "defect": "Cd in place of Ga", "method": "These results are calculated by density functional theory, in the hybrid HSE06 unless a key names another functional. The film is modelled by 6 periodic cells, with no surface, which were chosen from 8 for a low energy and a wide gap. First the learned potential PET-MAD-S 1.6 quenched them from the melt at about 50 K/ps, with springs to keep hot anions from pairing. r²SCAN then aged each by keeping whichever of over 100 local disturbances lowered it, and r²SCAN+rVV10 relaxed it to zero stress. Plain r²SCAN then relaxed its atoms once more. Each site is a random Ga atom of a cell. The film only relaxes about the defect, and isn't melted or annealed with it, so an impurity that was there during growth may be bonded otherwise. Our plane-wave PAW DFT code relaxed each charge at fixed volume and spin, first in r²SCAN (500 eV) from distorted starts and from the neighbouring charges' structures, and then in HSE06 (450 eV) from the best of those, at the k-point (¼, ¼, ¼), with Γ too for the band edges. Spin–orbit coupling and zero-point motion are left out. Charged cells have Kumagai and Oba's correction, and vertical levels that of Gake et al., both in our own code, with the film's dielectric constants from perturbation theory in r²SCAN, at Γ in one to three of its cells.", "known_error": "In our tests, mostly on vacancies, H and main-group guests in oxides and nitrides, a site's thermodynamic level in HSE06 moved by 0.05 eV in VASP at the same structures (root mean square), by 0.2 in a cell four times as large, and by 0.2 with 60% more starts, which moved a mean of six sites by 0.1. Most hardly moved, and a few by 1 eV or more. Those starts moved HSE06's vertical levels by 0.4 eV, and formation energies in both HSE06 and r²SCAN by 0.2, apart from two sites in Si₃N₄. Where we compared them, HSE06's gaps of such cells lay from about 1.5 eV under measured ones (SiO₂ and AlN) to about 1 over (Nb₂O₅), so whether a level near an edge is in a real film's gap isn't settled.", "check_against_measurements": "In HSE06, eleven vertical levels in amorphous oxides were 0.9 eV from measured absorption, photoemission and detrapping energies (root mean square), which misses our bar of 0.6, though an absorption also has the attraction that these leave out. The error in a change was 1.2 eV, against 2.1 for predicting none. HSE06's thermodynamic levels in two silicate glasses failed against redox potentials in melts: under 80% of pairs were in order, and changes were worse than predicting none. A melt compensates each charge and these cells don't, and the errors follow the defect's charge, by about 1 eV for each unit.", "definitions": "A level is the Fermi level at which two relaxed charges are equal in energy, whatever barrier lies between them. A vertical level keeps the atoms of its first charge, and has no attraction between electron and hole. Each method's edges are its own highest filled and lowest empty levels of the same cell with nothing added. They can be tail states, and they and the film's own traps can lie on the miscoordinated atoms that a fast quench leaves. U is the level at which a charge gains an electron less that at which it loses one. It is given only at sites where every carrier is on or beside the defect, and the spin on the Cd changes in both steps with no bond between anions made or broken, so its mean needn't be the difference of the mean levels. A carrier counts as spread if under about half of it lies in a sphere of 15 atoms' volume. So small a cell can't hold a shallow, hydrogen-like state. A state with no unpaired electron is spin-restricted. Each method has its own state of each charge, which is the lowest that it found, except that one with a spread carrier has to be 0.7 eV lower to count, and one with a carrier trapped elsewhere 0.5 eV. Charges that weren't tried can be lower, as the film itself can trap further carriers. A bond is any contact within 0.45 Å of the covalent radii's sum that no third atom bridges at over 80°. Formation energies have the Fermi level at the method's own valence edge, and exchange atoms with hcp Cd and α-Ga. They leave out what the glass itself gained, where undoing the defect shows a gain. If the Cd held all the change, its formal valence would be the charge plus 3. An atom's spin or share is that in its Voronoi cell.", "charges_tried": ["0", "−1"], "site": "4 of 6", "place_angstrom": [8.58, 10.05, 9.67], "bonds_of_the_Ga_that_was_there_in_r2scan": "O at 1.86, O at 1.90, O at 1.91, O at 1.95, O at 2.06 Å", "the_host_cells_atoms_by_number_of_bonds_in_r2scan": {"Ga": {"4": 15, "5": 23, "6": 4}, "O": {"3": 53, "4": 10}}, "structure_before_relaxing_made_from_the_r2scan_host": {"lattice_angstrom": [[10.569, -0.073, -0.268], [-0.071, 10.594, 0.08], [-0.266, 0.076, 10.57]], "positions_angstrom": {"Ga1": [5.75, 8.42, 4.75], "Ga2": [0.6, 3.63, 4.98], "Ga3": [1.84, 9.27, 3.07], "Ga4": [3.6, 7.51, 6.93], "Ga5": [6.19, 9.57, 7.2], "Ga6": [1.08, 9.78, 0.24], "Ga7": [9.38, 9.26, 2.07], "Ga8": [5.06, 2.81, 3.34], "Ga9": [3.12, 1.49, 0.92], "Ga10": [7.86, 6.61, 6.37], "Ga11": [5.91, 2.19, 6.37], "Ga12": [7.28, 0.48, 4.23], "Ga13": [10.01, 6.97, 4.43], "Ga14": [1.47, 3.83, 9.96], "Ga15": [7.93, 7.07, 0.19], "Ga16": [7.8, 3.69, 4.24], "Ga17": [5.35, 0.47, 9.79], "Ga18": [3.54, 5.74, 9.87], "Ga19": [9.54, 4.31, 1.7], "Ga20": [6.12, 4.52, 1.06], "Ga21": [9.98, 2.07, 9.99], "Ga22": [9.15, 9.82, 6.56], "Ga23": [0.94, 1.61, 7.55], "Ga24": [0.95, 8.21, 8.66], "Ga25": [3.84, 2.69, 8.31], "Ga26": [7.16, 2.46, 9.34], "Ga27": [0.76, 6.53, 0.89], "Ga28": [4.34, 7.13, 2.34], "Ga29": [9.33, 5.62, 9.03], "Ga30": [4.71, 10.16, 2.38], "Ga31": [2.49, 4.43, 2.23], "Ga32": [7.83, 1.65, 1.48], "Ga33": [2.11, 6.01, 4.49], "Ga34": [7.45, 6.41, 3.06], "Ga35": [10.12, 1.03, 3.78], "Ga36": [4.97, 4.96, 5.73], "Ga37": [6.31, 5.44, 8.51], "Ga38": [8.95, 3.47, 7.28], "Ga39": [2.84, 1.27, 5.24], "Ga40": [1.12, 9.18, 5.79], "Ga41": [4.0, 8.6, 9.93], "O42": [0.43, -0.04, 6.88], "O43": [8.92, 7.64, 2.99], "O44": [-0.41, 0.32, 0.46], "O45": [7.54, 6.81, 8.97], "O46": [5.89, 4.25, 4.35], "O47": [6.12, 6.02, 6.78], "O48": [4.56, 4.07, 2.01], "O49": [2.29, 5.37, 0.38], "O50": [9.59, 3.0, 3.75], "O51": [5.73, 6.98, 3.63], "O52": [3.86, 1.63, 9.93], "O53": [7.19, 0.71, 10.33], "O54": [4.38, 1.34, 2.3], "O55": [2.17, 10.56, 1.52], "O56": [2.04, 2.95, 1.13], "O57": [0.43, 5.53, 5.16], "O58": [4.7, 8.76, 6.19], "O59": [2.31, 4.08, 4.12], "O60": [7.86, 4.58, 2.51], "O61": [4.3, 7.1, 0.54], "O62": [6.68, 6.37, 1.3], "O63": [6.91, 2.1, 3.29], "O64": [10.26, 9.3, 9.02], "O65": [3.53, 6.12, 5.72], "O66": [3.68, 8.76, 2.95], "O67": [2.22, 9.07, 9.74], "O68": [0.75, 8.31, 1.51], "O69": [6.37, 0.44, 5.93], "O70": [5.17, 9.58, 8.74], "O71": [8.52, 0.3, 2.54], "O72": [7.92, 9.82, 7.95], "O73": [8.43, 8.77, 0.51], "O74": [5.74, 1.76, 8.3], "O75": [0.14, 10.06, 3.44], "O76": [9.33, 5.82, 0.39], "O77": [2.75, 1.69, 7.1], "O78": [1.07, 1.89, 9.39], "O79": [8.8, 1.91, 8.52], "O80": [5.22, 4.94, 9.88], "O81": [4.89, 3.67, 7.04], "O82": [0.3, 6.75, 9.53], "O83": [6.77, 2.88, 0.52], "O84": [4.49, 2.01, 4.93], "O85": [3.97, 7.07, 8.64], "O86": [7.25, 8.35, 5.93], "O87": [0.05, 3.09, 6.8], "O88": [1.87, 8.08, 7.09], "O89": [2.86, 4.19, 8.85], "O90": [5.04, 9.78, 0.63], "O91": [2.44, 10.11, 4.85], "O92": [8.91, 0.4, 5.08], "O93": [0.57, 5.19, 2.26], "O94": [6.11, 9.78, 3.55], "O95": [9.38, 2.64, 0.97], "O96": [9.92, 8.24, 5.85], "O97": [7.6, 4.12, 8.68], "O98": [9.11, 5.48, 7.18], "O99": [8.26, 5.86, 4.7], "O100": [1.15, 1.82, 4.69], "O101": [10.25, 3.99, 9.39], "O102": [7.62, 3.04, 6.01], "O103": [1.25, 7.81, 4.33], "O104": [2.91, 6.18, 2.83], "Cd105": [8.58, 10.05, 9.67]}}, "gap_in_hse06_ev": 3.67, "gap_in_r2scan_ev": 2.52, "levels": [{"charges": "0/−1", "above_valence_edge_in_hse06_ev": 1.15, "below_conduction_edge_in_hse06_ev": 2.53, "above_valence_edge_in_r2scan_ev": 0.43, "notes_on_hse06": ["Here the spin changes on the atoms beside the Cd, and hardly on the Cd itself."]}], "vertical_levels": [{"from_charge": "0", "to_charge": "−1", "above_valence_edge_in_hse06_ev": 3.11, "below_conduction_edge_in_hse06_ev": 0.57}], "states_in_hse06": [{"charge": "0", "unpaired_electrons": 1, "carriers": "on or beside the defect", "lowest_of_the_charges_tried_at_fermi_levels": "below 1.15 eV", "formation_energy_in_r2scan_ev": 3.76, "bonds_of_the_added_Cd": "O at 2.04, O at 2.11, O at 2.21, O at 2.30, O at 2.40 Å", "atoms_with_most_spin": [{"atom": "O64", "spin": 0.54, "from_the_added_atom_angstrom": 2.4, "bonds": "Ga at 1.85, Ga at 2.05, Cd at 2.40 Å"}, {"atom": "O82", "spin": 0.42, "from_the_added_atom_angstrom": 4.3, "bonds": "Ga at 1.91, Ga at 1.97, Ga at 2.00 Å"}], "other_minima": [{"uncorrected_energy_over_this_in_hse06_ev": -0.28, "unpaired_electrons": 1, "carriers": "some trapped elsewhere in the film"}, {"uncorrected_energy_over_this_in_hse06_ev": 0.09, "unpaired_electrons": 1, "carriers": "some trapped elsewhere in the film"}], "unpaired_electrons_tried_in_either_method": [1], "starts": {"HSE06": 3, "r²SCAN": 14}, "largest_force_ev_per_angstrom": 0.026, "relaxed_positions_of_atoms_that_moved_over_0.15_angstrom": {"Ga1": [5.63, 8.49, 4.63], "Ga3": [1.97, 9.13, 3.3], "Ga6": [1.55, 9.88, 0.62], "Ga7": [9.27, 9.22, 2.31], "Ga9": [3.42, 1.71, 0.94], "Ga10": [7.72, 6.69, 6.41], "Ga11": [6.37, 2.28, 6.66], "Ga13": [9.96, 6.81, 4.51], "Ga14": [1.47, 3.81, 9.76], "Ga15": [7.73, 7.1, 0.26], "Ga16": [7.98, 3.71, 4.29], "Ga18": [3.51, 5.74, 9.67], "Ga19": [9.54, 4.48, 1.36], "Ga20": [5.9, 4.55, 1.0], "Ga21": [10.12, 1.84, 10.11], "Ga22": [9.06, 9.71, 6.49], "Ga24": [1.0, 8.61, 8.63], "Ga25": [3.87, 2.65, 8.17], "Ga26": [7.27, 2.6, 9.52], "Ga27": [1.55, 6.62, 1.13], "Ga29": [9.75, 6.15, 9.06], "Ga31": [2.44, 4.28, 2.2], "Ga32": [7.87, 1.78, 1.6], "Ga37": [6.39, 5.58, 8.61], "Ga38": [9.15, 3.73, 7.6], "Ga40": [1.06, 9.02, 5.84], "O42": [0.39, -0.28, 7.28], "O43": [8.93, 7.55, 3.12], "O44": [0.01, 0.08, 0.36], "O45": [6.91, 7.23, 9.13], "O49": [2.47, 5.16, 0.29], "O50": [9.65, 2.86, 3.83], "O53": [7.1, 0.93, 10.56], "O54": [5.03, 1.44, 1.83], "O55": [2.67, 10.71, 1.81], "O60": [8.2, 4.69, 2.63], "O61": [4.04, 7.17, 0.5], "O62": [6.5, 6.29, 1.43], "O63": [7.05, 2.16, 3.36], "O64": [9.82, 8.19, 8.83], "O66": [3.87, 8.72, 3.11], "O67": [2.24, 9.46, 9.69], "O68": [1.3, 8.35, 1.65], "O69": [6.29, 0.61, 5.9], "O70": [5.1, 9.76, 8.67], "O72": [7.83, 9.96, 7.77], "O73": [8.3, 8.69, 0.87], "O74": [5.89, 1.89, 8.42], "O76": [9.1, 5.86, 0.14], "O79": [8.89, 2.03, 8.74], "O81": [4.84, 3.36, 6.7], "O82": [0.86, 7.0, 9.8], "O83": [7.06, 3.23, 0.66], "O84": [4.22, 1.6, 4.27], "O89": [2.88, 4.18, 8.62], "O91": [2.36, 9.97, 4.99], "O93": [0.63, 5.23, 2.04], "O95": [9.55, 2.65, 0.96], "O98": [9.02, 5.84, 7.39], "O99": [8.23, 5.84, 4.85], "O100": [1.08, 1.67, 4.96], "O101": [10.35, 4.35, 9.1], "O102": [7.87, 3.19, 6.12], "O103": [1.29, 7.66, 4.39], "Cd105": [8.42, 9.93, 9.72]}}, {"charge": "−1", "unpaired_electrons": 0, "lowest_of_the_charges_tried_at_fermi_levels": "above 1.15 eV", "formation_energy_in_r2scan_ev": 4.19, "correction_included_in_hse06_ev": 0.06, "bonds_of_the_added_Cd": "O at 2.06, O at 2.14, O at 2.21, O at 2.32, O at 2.40 Å", "unpaired_electrons_tried_in_either_method": [0], "starts": {"HSE06": 2, "r²SCAN": 9}, "largest_force_ev_per_angstrom": 0.02, "relaxed_positions_of_atoms_that_moved_over_0.15_angstrom": {"Ga1": [5.6, 8.48, 4.62], "Ga3": [1.96, 9.11, 3.28], "Ga5": [6.09, 9.68, 7.11], "Ga6": [1.56, 9.81, 0.61], "Ga7": [9.27, 9.23, 2.28], "Ga8": [5.18, 2.72, 3.28], "Ga9": [3.4, 1.69, 0.99], "Ga10": [7.69, 6.72, 6.39], "Ga11": [6.37, 2.28, 6.66], "Ga14": [1.39, 3.99, 9.46], "Ga15": [7.68, 7.14, 0.27], "Ga16": [7.97, 3.73, 4.29], "Ga18": [3.45, 5.74, 9.65], "Ga19": [9.54, 4.54, 1.32], "Ga20": [5.85, 4.52, 0.96], "Ga21": [10.24, 1.91, 10.2], "Ga24": [1.05, 8.34, 8.75], "Ga26": [7.31, 2.57, 9.51], "Ga27": [1.73, 6.55, 1.06], "Ga28": [4.47, 7.02, 2.28], "Ga29": [9.75, 6.32, 9.06], "Ga31": [2.35, 4.15, 2.21], "Ga32": [7.87, 1.79, 1.58], "Ga37": [6.36, 5.58, 8.61], "Ga38": [9.11, 3.79, 7.61], "Ga40": [1.06, 9.11, 5.91], "O42": [0.36, -0.16, 7.18], "O44": [0.08, 0.12, 0.34], "O45": [6.83, 7.25, 9.14], "O48": [4.47, 3.93, 2.02], "O49": [2.57, 4.81, 0.3], "O50": [9.63, 2.87, 3.85], "O53": [7.11, 0.91, 10.55], "O54": [5.03, 1.37, 1.83], "O55": [2.74, 10.58, 1.8], "O56": [1.89, 2.56, 1.4], "O60": [8.2, 4.72, 2.61], "O61": [3.87, 7.13, 0.5], "O62": [6.41, 6.3, 1.42], "O63": [7.06, 2.15, 3.34], "O64": [9.82, 8.23, 8.7], "O66": [3.9, 8.64, 3.11], "O67": [2.23, 9.41, 9.67], "O68": [1.3, 8.28, 1.62], "O69": [6.24, 0.63, 5.85], "O70": [5.04, 9.79, 8.64], "O71": [8.65, 0.39, 2.54], "O72": [7.78, 10.08, 7.75], "O73": [8.3, 8.73, 0.83], "O74": [5.9, 1.87, 8.42], "O76": [9.08, 5.93, 0.13], "O78": [1.12, 2.14, 9.31], "O79": [8.97, 2.07, 8.8], "O80": [5.1, 4.91, 9.79], "O81": [4.86, 3.37, 6.71], "O82": [1.11, 6.75, 9.75], "O83": [7.05, 3.22, 0.64], "O84": [4.19, 1.66, 4.29], "O87": [0.1, 3.21, 6.92], "O89": [2.87, 4.29, 8.41], "O90": [5.13, 9.61, 0.55], "O91": [2.35, 9.99, 4.97], "O93": [0.66, 5.23, 1.96], "O95": [9.53, 2.69, 0.97], "O97": [7.47, 4.15, 8.59], "O98": [8.96, 5.88, 7.41], "O100": [1.05, 1.69, 4.97], "O101": [10.25, 4.45, 9.08], "O102": [7.88, 3.19, 6.12], "O103": [1.3, 7.68, 4.39], "O104": [2.91, 6.09, 2.68]}}]}